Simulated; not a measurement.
{"formula": "MnAuSb2", "space_group": "Pm", "property": "orbital make-up of the electronic states", "method": {"name": "r²SCAN, with Löwdin's projections of the states", "program": "our DFT code", "known_error": "In our tests on 61 crystals, our DFT code and VASP agreed within 0.05 eV on a centre and 1 point on a share nine times in ten, but another choice of orbitals often changes a share by 10 to 60% of itself, and typically moves a centre by 0.1 eV, or by 0.3 for an early metal's d and 0.7 for a metal's p."}, "notes": ["Our DFT code projects the states on free atoms' orbitals, made orthogonal by Löwdin's method, and our own script averages over energy, so counts and shares are approximate.", "A shell's centre is the mean energy of the middle 80% of its filled states, over all its element's atoms, and its marks are the means around their 10% and 90% points. Its count includes its share of the bonds, so a formally empty shell has one too.", "Energies are from the Fermi level, and states are counted down to −12 eV, or −17 for Sb 5s and Sb 5p. A shell may have gaps between its marks, so its centre is a mean and needn't be a level. Weight in a distant band can pull a mark far out, and the centre too.", "Densities of states are of both spins, and are converged to about 5%, except beside narrow peaks and in dips. Those at the Fermi level are averaged over about 0.1 eV, so beside a steep edge they take in its tail.", "The rest of the states lies in shells that aren't named, such as most elements' outer s, or in no orbital, as between the atoms. Most metals' empty p shells aren't projected on, so their neighbours' counts and shares take in part of that weight.", "These states are calculated without spin–orbit coupling, which would split Au 5d and Sb 5p.", "The remaining notes are on the crystal's structure and ground state.", "r²SCAN can give a metal moments that are too large, or that the real one lacks, and can choose the wrong order."], "caution": "The crystal's structure or ground state is in some doubt; see the notes after the results.", "values": {"filled_shells": {"Mn 3d": {"electrons_per_atom": 5.5, "centre_eV": -3.45, "lower_mark_eV": -4.7, "upper_mark_eV": -1.6}, "Au 5d": {"electrons_per_atom": 9.6, "centre_eV": -5.12, "lower_mark_eV": -6.1, "upper_mark_eV": -3.4}, "Sb 5s": {"electrons_per_atom": 1.8, "centre_eV": -9.35, "lower_mark_eV": -11.2, "upper_mark_eV": -3.3}, "Sb 5p": {"electrons_per_atom": 3.6, "centre_eV": -3.3, "lower_mark_eV": -6.5, "upper_mark_eV": -0.7}}, "states_at_the_fermi_level_per_eV_per_atom": 0.43, "mean_states_per_eV_per_atom_in_ranges_from_the_fermi_level": {"−1.5 to 0 eV": 0.48, "−0.3 to 0 eV": 0.44, "0 to 0.3 eV": 0.42, "0 to 1.5 eV": 0.52}, "shares_at_the_fermi_level_percent": {"Sb 5p": 58, "Mn 3d": 19, "Au 5d": 6, "Sb 5s": 4, "the rest": 14}, "states_at_the_fermi_level_per_eV_per_atom_of_its_element": {"Mn 3d": 0.32, "Au 5d": 0.1, "Sb 5s": 0.031, "Sb 5p": 0.49}}, "structure": {"cell": {"a": 4.132, "b": 3.915, "c": 5.598, "beta": 104.08}, "sites": [["Mn", "1a", 0, 0, 0], ["Au", "1b", 0.3232, 0.5, 0.3833], ["Sb", "1a", 0.8514, 0, 0.4739], ["Sb", "1b", 0.4659, 0.5, 0.9068]], "relaxed_in": "r²SCAN", "starting_structure": "a calculated one from the Alexandria database"}, "ground_state": {"method": "r²SCAN", "program": "our DFT code", "energy_above_hull_meV_per_atom": 117, "magnetic_order": "ferromagnetic"}, "notes_on_the_results": {"notes": ["Within 1.5 eV of the Fermi level the density of states, per eV and atom and averaged over about 0.1 eV, is highest (1.05) at the upper end of that range. Within 1.5 eV of the Fermi level it is lowest (0.41) at −0.55 eV.", "The remaining notes are on the crystal's structure and ground state.", "The crystal's relaxation moved far from the starting structure."]}, "run_times": {"this_property": ["Our DFT code, r²SCAN single point with density of states (4 atoms, 567 k-points, 3,264-point k-mesh for the density of states, spin-polarised): 88 s on 16 vCPUs (Intel Xeon)."]}}